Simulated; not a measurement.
{"step": "MoO(CH3)Cl3* + H* → MoOCl3* + CH4*", "face": "Mo(111)", "about": "Part of a network of reactions for the thermal atomic layer deposition of Mo on itself. The slab was cut from the crystal at rev-vdW-DF2's lattice (a = 3.149 Å), and is 9.7 Å thick, with its lowest 50% of atoms held. In rev-vdW-DF2 its surface energy is 8% above that of the lowest face that was tried, (110). In rev-vdW-DF2's tests of this slab with Cl, CO and an adatom, a finer k-mesh than the energies' moved an energy of adsorption by up to 0.03 eV (1.5%), a wider cell (where the site was the same) by 0.010 eV (0.6%), and more held layers by 0.06 eV (3.7%), where the percentages are of those energies' mean size.", "method": "Plane-wave PAW DFT in our DFT code. rev-vdW-DF2 made the structures and vibrations, from starts that learned potentials proposed, and r²SCAN+rVV10, optB88-vdW and RPBE are single points on those structures. optB88-vdW is close kin to rev-vdW-DF2, so their agreement shows little, and RPBE has no dispersion, so it binds large fragments too weakly. A star marks what is adsorbed. Each fragment is alone in its cell on a clean face, where a film that grows is crowded and rough. Energies are electronic, with no zero-point energy unless they say so. The slab is Mo84, with its lowest 42 atoms held, in a cell of 1.20 nm² by 27.5 Å, with a dipole correction. Its k-mesh is 2×2 shifted for structures and 3×3 shifted for energies, which are extrapolated from a Gaussian smearing of 0.2 eV. Each energy had a search for lower electronic states. rev-vdW-DF2's also tested for a magnet, and the other methods have spin only where it found one. Wavenumbers are with the slab held still, so by the reduced mass the stretch of a bond to one of its atoms is too low, by up to about half where that atom is much the lighter. Reactants and products are each at their lowest found, and apart, from runs that aren't among those timed here. For a metal complex that any cycle doses, a whole silane, H2, O2, O3 and N2O, that is only among the forms in which it lands from the gas. Atoms count as bonded within 1.22 times the sum of their covalent radii plus 0.1 Å, and hollows of different stacking aren't told apart.", "search": "The learned potential PET-MAD began 36 scans and 80 guesses with the bonds half made, and refined the lowest. Another learned potential climbed from 32 copies of the lowest tops. DFT tried 1 of the lowest paths, and a lower one may exist. Moves between sites and conformers are taken to be faster than the step. One calculator jumped between all these structures, which is the likely cause of any warning on its trajectory's energy.", "known_errors": ["Against 15 barriers of small molecules on Ru, Rh, Ir and NiAl, derived from measurements (three are those of functionals that match molecular beams, one of them RPBE), the mean absolute error was 0.41 eV (46% of the mean size) in rev-vdW-DF2, 0.50 (55%) in r²SCAN+rVV10, 0.35 (39%) in optB88-vdW and 0.16 (18%) in RPBE. On average rev-vdW-DF2 put the 7 from the gas 0.56 eV (77%) too low, the 5 splittings on the surface 0.29 eV (31%) too low and the 3 recombinations 0.28 eV (22%) too high. In rev-vdW-DF2, 29 differences between them of over 0.2 eV (0.87 on average) were 58% off, and 86% had the right sign. So rev-vdW-DF2 missed our pass mark (0.2 eV and 25%, with differences under 50% off and 85% right in sign). RPBE met it. Trends between faces are barely tested. No measured case had a halogen, a precursor or a large ligand, or was on Mo or a silicide.", "In all 26 whole reactions that were checked against tabulated enthalpies (of metal halides, carbonyls and RuO₄), all four methods put the way from the gaseous precursor to the film too far uphill, by a mean 1.6 to 1.9 eV a molecule (47% to 57% of the mean size). Their spread doesn't show this error, and how it's shared among the steps is unknown.", "A random 162 steps were searched again on PET-MAD alone, about three times as hard and from another seed. In rev-vdW-DF2 its top was over 0.1 eV lower (about 14% of a typical barrier) in 24, and that much higher in 11. Only 10 of the lower ones were converged saddles that lead to the products, and those were at most 0.5 eV lower.", "As a test of the program alone, VASP made r²SCAN+rVV10 single points on the same structures for 1099 steps of smaller fragments without spin. Its barriers differed from our DFT code's by a mean 0.004 eV (0.6% of their mean size), and by at most 0.03."], "outcome": "On the lowest proposed path DFT couldn't converge this step's saddle, so the barrier is only an estimate, which may be too high or too low. The top is no stationary point: DFT relaxed it with its reacting coordinates held where PET-MAD's path was highest, and with springs on any other bond within the adsorbate that was about to part. ", "in_rev-vdW-DF2": {"apart": {"MoO(CH3)Cl3*": "Mo to 7 Mo; Cl to 2 Mo (×3); O to 1 Mo", "H*": "H to 2 Mo", "CH4*": "no bond to the slab"}, "at_the_top": {"bonds_to_the_slab_Å": {"Mo1–Mo(s)": [2.52, 2.75, 2.77, 2.81, 3.01, 3.08, 3.15], "C2–Mo(s)": [2.27, 2.62, 2.65], "H4–Mo(s)": [2.06], "Cl6–Mo(s)": [2.56, 2.61], "Cl7–Mo(s)": [2.53, 2.56], "Cl8–Mo(s)": [2.52, 2.55], "O9–Mo(s)": [1.86], "H10–Mo(s)": [1.8, 2.0]}, "own_bonds_Å": {"C2–H4": 1.17, "Mo1–Cl6": 2.54, "Mo1–Cl7": 2.86, "Mo1–Cl8": 2.86, "Mo1–O9": 1.99}, "bader_charge_e": -2.65, "bader_charges_e": {"Mo1": 0.72, "Cl6": -0.62, "Cl7": -0.6, "Cl8": -0.6, "O9": -0.98}, "work_function_eV": {"clean": 4.27, "with_it": 4.39}, "d_band_centre_of_the_bonded_atoms_when_clean_eV": -0.17, "largest_move_of_a_slab_atom_Å": 0.19, "wavenumbers_cm-1": "580i 47i 11i 92 100 119 128 143 151 160 167 175 228 231 233 273 342 397 419 549 621 827 917 1271 1331 1405 1544 2197 2622 2957", "structure_Å": "Mo1 0.00 0.00 1.01; C2 -2.54 -4.19 1.47; H3 -3.28 -4.22 2.28; H4 -1.89 -5.15 1.62; H5 -1.73 -3.50 1.85; Cl6 1.33 -1.99 1.87; Cl7 2.37 1.43 1.75; Cl8 -2.73 -0.36 1.77; O9 -0.64 1.70 1.82; H10 -3.32 -3.03 0.87; Mo(s) -0.03 -0.05 -1.51; Mo(s) 1.68 1.87 -0.65; Mo(s) -2.55 0.45 -0.64; Mo(s) 0.83 -2.56 -0.63; Mo(s) -0.91 2.47 0.15; Mo(s) 2.55 -0.56 0.14; Mo(s) -1.74 -2.03 0.16; Mo(s) -3.37 -4.02 -0.64; Mo(s) -2.46 -6.43 0.10"}}, "notes": ["MoOCl3* has no energy, as it relaxed to MoOCl* + 2 Cl*.", "Past the top further bonds part, to give MoOCl* + CH4* + 2 Cl*, so the path doesn't end at the equation's products, and any backward rate follows only from detailed balance."], "run_times": ["a search for a fragment's poses with the learned potential PET-MAD (93 atoms): 1,361 s on 16 vCPUs (Intel Xeon).", "a search for a step's saddles with the learned potential PET-MAD (94 atoms): 3,231 s on 16 vCPUs (AMD EPYC).", "rev-vdW-DF2 search for a saddle and its ends in our DFT code, with the learned potential PET-MAD choosing the steps (94 atoms): 7,538 s on 16 vCPUs (AMD EPYC).", "rev-vdW-DF2 relaxation of a slab in our DFT code (84 atoms): 71 s on 16 vCPUs (Intel Xeon).", "rev-vdW-DF2 single point on a slab in our DFT code, with a search for lower electronic states, 3 runs (84 to 94 atoms): 73 to 595 s each on 16 vCPUs (AMD EPYC, Intel Xeon).", "r²SCAN+rVV10 single point on a slab in our DFT code, with a search for lower electronic states, 2 runs (84 to 94 atoms): 220 to 691 s each on 16 vCPUs (AMD EPYC, Intel Xeon).", "optB88-vdW single point on a slab in our DFT code, with a search for lower electronic states, 2 runs (84 to 94 atoms): 70 to 122 s each on 16 vCPUs (AMD EPYC).", "RPBE single point on a slab in our DFT code, with a search for lower electronic states, 2 runs (84 to 94 atoms): 80 to 83 s each on 16 vCPUs (AMD EPYC).", "searches for saddles and their ends with a learned potential, and not DFT (94 atoms): 34 s on one shared H100.", "rev-vdW-DF2 force constants of an adsorbate by finite differences in our DFT code, 2 runs (94 atoms): 826 to 1,254 s each on 16 vCPUs (AMD EPYC)."]}